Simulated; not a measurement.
{"formula": "Ni", "space_group": "Fm-3m", "property": "plasma frequency and Fermi velocity", "method": {"name": "r²SCAN", "program": "The DFT code and BoltzTraP2 26.3.1", "known_error": "In our tests on 28 metals, its plasma frequencies missed the measured ones by 13% in the median and were mostly too high, most of all in the magnets Fe and FeSn, at 1.7 and 2.6 times the measured."}, "notes": ["BoltzTraP2 interpolated the bands from 560 irreducible k-points. The sums over the Fermi surface are at 300 K, without spin–orbit coupling. The plasma frequency is Drude's, unscreened. All electrons are taken to have one mean free path λ, which isn't calculated. Correlations that make electrons heavier are left out.", "These are the figures of the magnetic order that is given, and can change much with that order.", "The remaining notes are on the crystal's structure and ground state.", "r²SCAN can give a metal moments that are too large, or that the real one lacks, and can choose the wrong order."], "caution": "The crystal's structure or ground state is in some doubt; see the notes after the results.", "values": {"plasma_frequency_eV": 7.81, "rms_fermi_velocity_1e5_m_per_s": 4.61, "resistivity_times_mean_free_path_1e-16_ohm_m2": 4.44, "spin_polarisation_of_current_percent": 15}, "measured": ["Measured: plasma energy 4.88 eV (Drude fit by eye to infrared optical constants).", "Measured: plasma energy 4.9 eV.", "Measured on Ni (Fm-3m): product of resistivity and mean free path 18.3 10⁻¹⁶ Ω m² (film, 295 K, by Fuchs' model, Fuchs-Sondheimer fit of resistivity against thickness)."], "structure": {"cell": {"a": 3.478}, "sites": [["Ni", "4a", 0, 0, 0]], "relaxed_in": "r²SCAN", "starting_structure": "a measured one from the Crystallography Open Database"}, "ground_state": {"method": "r²SCAN", "program": "dft", "energy_above_hull_meV_per_atom": 0, "magnetic_order": "ferromagnetic"}, "notes_on_the_results": {"notes": ["The mean plasma frequency is 5.93 eV for the majority spin and 5.08 eV for the minority spin, which add in squares. In these sums the two spins have 0.14 and 1.01 states per eV and atom, with root-mean-square velocities of 9.96 and 3.21 × 10⁵ m/s. With one relaxation time, the current's spin polarisation is 15%, in favour of the majority spin.", "The remaining notes are on the crystal's structure and ground state.", "Only estimates put some other structures of this formula higher, so one may still be lower. They rest partly on a stored DFT result in the DFT code's r²SCAN, and partly on a structure that a learned potential relaxed, and DFT didn't."]}, "run_times": {"this_property": ["r²SCAN single point with band energies, 3 runs (1 atom, 27×27×27 k-mesh, spin-polarised): from 8 s (bands at 220 k-points) to 11 s (bands at 320 k-points) on 4 vCPUs (AMD EPYC), summing to 29 s.", "BoltzTraP2, band interpolation and Boltzmann transport, 2 runs (1 atom, 5 bands): 13 s (220 irreducible k-points) and 20 s (560 irreducible k-points) on 4 vCPUs (Intel Xeon).", "Together these used 4.1 vCPU-minutes."]}}